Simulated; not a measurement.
{"formula": "SrPd2GeSi", "space_group": "I4mm", "property": "relaxed structure and formation energy", "method": {"name": "r²SCAN", "program": "dft", "known_error": "On alloys and other crystals with few anions or none in our tests, it missed measured formation enthalpies by 0.05 eV per atom and volumes by 1.5% on average. Its competing phases and elements may have used any of our builds. Put on one zero, their energies agreed within 0.13 meV per atom in nine of ten, but about one magnetic run in fifty ended in another state."}, "notes": ["A learned potential took the relaxation's first steps, and DFT finished it. No distortion of lower symmetry was looked for, except any that an order of spins or orbitals brings, so the crystal may be unstable against one.", "The hull is built from a list of measured and predicted phases of these elements, in the same method. Most of those were relaxed by a learned potential and then loosely by DFT, which in a few left the potential's cell as it was.", "In our tests the cohesive energies of 22 transition metals missed by 0.4 eV per atom on average, and a compound carries its elements' errors in proportion.", "The states at the Fermi level are averaged over about 0.1 eV.", "Our list of phases has no other structure of this formula, so none was compared."], "values": {"formation_energy_eV_per_atom": -0.748, "energy_above_hull_meV_per_atom": 4, "cohesive_energy_eV_per_atom": 4.46, "band_gap_eV": 0.0, "states_at_fermi_level_per_eV_per_atom": 0.54, "unenhanced_sommerfeld_coefficient_mJ_per_K2_per_mol_of_atoms": 1.27, "density_g_per_cm3": 6.95, "volume_Å3_per_atom": 19.16, "magnetic_order": "none", "dimensions_of_bonding": 3, "is_polar": true, "nearest_neighbours_Å": {"Pd–Si": 2.46, "Pd–Ge": 2.55, "Sr–Pd": 3.3}, "neighbours": {"Sr": "8 Pd (4 at 3.30 and 4 at 3.37 Å), 4 Ge at 3.32 Å and 4 Si at 3.36 Å [1 more Si at 3.70 Å]", "Pd": "2 Si at 2.46 Å, 2 Ge at 2.55 Å, 4 Pd at 3.08 Å and 4 Sr (2 at 3.30 and 2 at 3.37 Å)", "Ge": "4 Pd at 2.55 Å, 1 Si at 2.58 Å and 4 Sr at 3.32 Å [1 more Sr at 3.82 Å]", "Si": "4 Pd at 2.46 Å, 1 Ge at 2.58 Å and 4 Sr at 3.36 Å [1 more Sr at 3.70 Å]"}, "lowest_mixture_of_other_formulas": [{"formula": "Sr2Pd5Si4", "space_group": "Cmce", "share_of_atoms": 0.44, "formation_energy_eV_per_atom": -0.78, "structure_is_by_analogy": true}, {"formula": "Sr2PdGe3", "space_group": "Fmmm", "share_of_atoms": 0.24, "formation_energy_eV_per_atom": -0.753, "structure_is_from": "Alexandria"}, {"formula": "SrPd2Ge2", "space_group": "I4/mmm", "share_of_atoms": 0.2, "formation_energy_eV_per_atom": -0.731, "structure_is_from": "the Materials Project"}, {"formula": "Pd2Si", "space_group": "P-62m", "share_of_atoms": 0.12, "formation_energy_eV_per_atom": -0.683, "structure_is_from": "the Materials Project"}], "energy_above_that_mixture_meV_per_atom": 4}, "structure": {"cell": {"a": 4.355, "c": 10.101}, "sites": [["Sr", "2a", 0, 0, 0], ["Pd", "4b", 0, 0.5, 0.246], ["Ge", "2a", 0, 0, 0.3777], ["Si", "2a", 0, 0, 0.6332]], "relaxed_in": "r²SCAN", "before_relaxation": {"source": "a calculated one from the Open Quantum Materials Database", "space_group": "I4mm", "cell": {"a": 4.391, "c": 10.177}, "sites": [["Sr", "2a", 0, 0, 0], ["Pd", "4b", 0, 0.5, 0.2447], ["Ge", "2a", 0, 0, 0.3768], ["Si", "2a", 0, 0, 0.6324]]}}, "notes_on_the_results": {"notes": ["The formation energy is relative to fcc Sr (ferromagnetic in r²SCAN, unlike the real metal; the moments lower that metal by about 8 meV per Sr atom), fcc Pd (ferromagnetic in r²SCAN, unlike the real metal; the moments lower that metal by about 10 meV per Pd atom), diamond Ge and diamond Si.", "No lower state came from starting with parallel or opposed spins."]}, "run_times": {"relaxation_and_ground_state": ["The learned potential PET-MAD, first guess at the structure, which DFT may not use (5 atoms): 9 s on 4 vCPUs (AMD EPYC).", "r²SCAN single point, 13 runs: from 7 s (5 atoms, 400 k-points, light settings) to 26 s (10 atoms, 216 k-points, spin-polarised, light settings) on 4 vCPUs (AMD EPYC), summing to 3.2 min.", "r²SCAN relaxation (5 atoms, 400 k-points, 5 steps): 21 s on 4 vCPUs (AMD EPYC).", "r²SCAN single point with band energies (5 atoms, 512 k-points, bands at 199 k-points): 23 s on 4 vCPUs (AMD EPYC).", "Together these used 16 vCPU-minutes."]}}